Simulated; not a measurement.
{"formula": "Y3PdZn3Ge2", "space_group": "P-62m", "property": "optical response and colour of a metal", "method": {"name": "r²SCAN", "program": "dft", "known_error": "In our tests on 21 metals, its reflectance near 633 nm missed the measured one by 4 percentage points in the median, but by 19 to 28 in copper, TiN and AuAl₂, and in an earlier test by 38 in VN."}, "notes": ["The spectrum is that of independent particles, without local fields or spin–orbit coupling. The free electrons' damping isn't calculated, but taken as 0.1 eV. The transitions between bands are smeared by 0.1 eV, and their lifetimes, which would smooth peaks and dips, are left out.", "A reflectance is a flat surface's at normal incidence, and the colour is that of its mirror reflection in daylight. They and ε are means over polarisations. The film is free-standing and has that mean ε, and the sunlight is AM1.5G. The sphere is far smaller than the wavelength, and a value for a range is a mean over photon energy.", "The lowest plasmon is taken as the first energy at which ε₁ rises through zero with an ε₂ under 2, or under 5 if that zero is sharp. The strongest peak of energy loss can lie far higher. Over 8 eV ε₁ often grazes zero, so the plasmon can be many eV wide, and another zero could have counted. Its energy hasn't been tested against measurement."], "values": {"unscreened_plasma_energy_of_free_electrons_eV": 2.77, "least_unscreened_plasma_energy_over_polarisations_eV": 2.44, "polarisation_of_plasmon_and_onset": "along c", "lowest_plasmon_eV": 14.32, "interband_onset_eV": null, "reflectance_percent": {"450 nm": 50, "550 nm": 47, "633 nm": 49, "650 nm": 49}, "permittivity_at_633_nm": {"ε1": 8.0, "ε2": 19}, "interband_ε2": {"0.5 eV": 14, "0.75 eV": 35, "1 eV": 24, "1.25 eV": 22, "1.5 eV": 17, "2 eV": 19, "3 eV": 17, "5 eV": 8.1}, "colour_CIELAB": {"L*": 74, "a*": 3, "b*": -2, "C*": 3}, "sunlight_absorbed_by_an_opaque_piece_percent": 50, "daylight_through_a_10_nm_film_percent": 25, "width_of_hyperbolic_range_eV": 0.03, "absorption_of_a_small_sphere_in_water_um2_per_um3": {"400 to 700 nm": 12, "700 to 1350 nm": 5.3}, "mean_interband_ε2_from_800_to_2500_nm": 24}, "structure": {"cell": {"a": 6.946, "c": 4.215}, "sites": [["Y", "3f", 0.4143, 0, 0], ["Pd", "1a", 0, 0, 0], ["Zn", "3g", 0.7647, 0, 0.5], ["Ge", "2d", "1/3", "2/3", 0.5]], "relaxed_in": "r²SCAN", "starting_structure": "a guess, made by putting other elements into another crystal's structure, and relaxing or resizing it with learned potentials"}, "ground_state": {"method": "r²SCAN", "program": "dft", "energy_above_hull_meV_per_atom": 0, "magnetic_order": "none"}, "notes_on_the_results": {"notes": ["The free electrons' plasma energy is 2.77 eV (2.4 across c and 3.3 along c). The plasmon is given for light polarised along c, where the crystal conducts best. That polarisation's ε₁ first rises through zero at 0.62 eV, but with an ε₂ of 16 that is too damped to count as a plasmon. The lowest zero that is sharp, or has little loss, is the plasmon at 14.32 eV.", "Up to 8 eV, the mean ε₂ of the transitions between bands has local peaks of 35 at 0.8 eV and 21 at 2.7 eV. For light polarised along c, the ε₂ of the transitions between bands is already over 1 at 0.3 eV, the lowest energy that is looked at, so no onset is given. A clear window, in which it stays under 1 just above the plasmon, is looked for only where the plasmon lies under 5 eV.", "The absorption of a small sphere of it in water has no strong, clear peak between 0.5 and 5 eV, but rises to 64 μm² per μm³ by 5 eV. The sphere's plasmon needs ε₁ near −3.5 and a small ε₂.", "From 2.75 eV to 3.36 eV, ε₁ is negative for one polarisation and positive for another, and that is the widest of several such stretches. But to count as hyperbolic it has to be larger in size than ε₂ in both, and no such range is 0.05 eV wide. Within that stretch it comes nearest at 3.08 eV, where ε is −4.9 + 16i across c and 9.6 + 17i along c."]}, "run_times": {"this_property": ["r²SCAN single point with independent-particle optics (9 atoms, 490 k-points, 130 bands, k·p interpolation between the k-points): 80 s on 4 vCPUs (Intel Xeon)."]}}